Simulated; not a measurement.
{"formula": "VOF2", "space_group": "Cc", "property": "electric field gradients and quadrupole couplings", "method": {"name": "r²SCAN+U (U = 1 eV on V)", "program": "dft", "known_error": "In our tests on 74 crystals, none a known magnet or with a U, 83 quadrupole couplings lay typically 10% from the measured ones, but small ones can be far off, and in four salts with nearly degenerate d orbitals Fe's Mössbauer splittings were mostly 1.6 to 3 times too large."}, "notes": ["The gradients are for atoms at rest. Vzz is the tensor's principal value of largest size. A coupling is the size of eQVzz/h, for the isotope's tabulated quadrupole moment Q (Stone, IAEA, INDC(NDS)-0833, 2021). A site's number counts its element's sites in the structure's order.", "The gradients are those of the magnetic state, whose order, uneven filling of the orbitals or slight distortion can give a site a gradient or an asymmetry that the structure's symmetry forbids. Where it makes a site's atoms differ, the largest is given. An NQR line leaves out the hyperfine field of that order, which would split it.", "The remaining notes are on the crystal's structure and ground state.", "In our tests on five chlorides and bromides, the gap in r²SCAN with a U was up to 1.5 eV too narrow. We have tested no fluoride, whose gap may be several eV too narrow.", "r²SCAN+U can choose the wrong magnetic order, or give one to a crystal that really has none.", "A U can give moments to a compound with one d electron that really has none, as it does the metal SrVO₃, and VO₂, whose ions really pair."], "caution": "The crystal's structure or ground state is in some doubt; see the notes after the results.", "structure": {"cell": {"a": 8.864, "b": 5.154, "c": 5.286, "beta": 123.59}, "sites": [["V", "4a", 0, 0.2402, 0], ["O", "4a", 0.2131, 0.1778, 0.2161], ["F", "4a", 0.0024, 0.4365, 0.6895], ["F", "4a", 0.4233, 0.4419, 0.732]], "relaxed_in": "r²SCAN+U (U = 1 eV on V)", "starting_structure": "a calculated one from the Materials Project"}, "values": {"sites": {"V": {"Vzz_1e21_V_per_m2": 1.6, "asymmetry": 0.15, "Vzz_axis": "towards a neighbouring O", "isotope": "51V", "quadrupole_coupling_size_MHz": 2.01, "highest_NQR_line_MHz": 0.429}, "O": {"Vzz_1e21_V_per_m2": -0.87, "asymmetry": 0.16, "isotope": "17O", "quadrupole_coupling_size_MHz": 0.536, "highest_NQR_line_MHz": 0.16}, "F1": {"Vzz_1e21_V_per_m2": 12.2, "asymmetry": 0.03}, "F2": {"Vzz_1e21_V_per_m2": 11.2, "asymmetry": 0.36}}}, "ground_state": {"method": "r²SCAN+U", "program": "dft", "energy_above_hull_meV_per_atom": 30, "magnetic_order": "antiferromagnetic"}, "notes_on_the_results": {"notes": ["By Löwdin's projections, V's d orbitals hold 3.10 electrons, and dxy + dx²−y² − (dxz + dyz)/2 − dz² is +0.28, with z along the axis of Vzz. These counts move charge from anions to cations, so they compare only between sites with like neighbours, and to about 0.03 electron. A positive imbalance makes Vzz more positive, but uneven p orbitals, which aren't counted, often outweigh it.", "The remaining notes are on the crystal's structure and ground state.", "The crystal lies 30 meV per atom above another structure of this formula, one from our own calculations in space group Cc too but with its atoms arranged differently.", "The electrons with a U may settle in several states, and this is the lowest that a search found in this cell."]}, "run_times": {"this_property": ["r²SCAN+U single point with electric field gradients (16 atoms, 192 k-points, spin-polarised): 25 s on 16 vCPUs (Intel Xeon).", "r²SCAN+U single point (16 atoms, 192 k-points, spin-polarised): 42 s on 16 vCPUs (Intel Xeon).", "Together these used 18 vCPU-minutes."]}}